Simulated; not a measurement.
{"formula": "Zr6CuBi2", "space_group": "P-62m", "property": "plasma frequency and Fermi velocity", "method": {"name": "r²SCAN", "program": "The DFT code and BoltzTraP2 26.3.1", "known_error": "In our tests on 28 metals, its plasma frequencies missed the measured ones by 13% in the median and were mostly too high, most of all in the magnets Fe and FeSn, at 1.7 and 2.6 times the measured."}, "notes": ["BoltzTraP2 interpolated the bands from 247 irreducible k-points. The sums over the Fermi surface are at 300 K, without spin–orbit coupling. The plasma frequency is Drude's, unscreened. All electrons are taken to have one mean free path λ, which isn't calculated. Correlations that make electrons heavier are left out."], "structure": {"cell": {"a": 7.821, "c": 3.814}, "sites": [["Zr", "3f", 0.3964, 0, 0], ["Zr", "3g", 0.7632, 0, 0.5], ["Cu", "1a", 0, 0, 0], ["Bi", "2d", "1/3", "2/3", 0.5]], "relaxed_in": "r²SCAN", "starting_structure": "a calculated one from the Materials Project"}, "values": {"plasma_frequency_eV": 2.75, "rms_fermi_velocity_1e5_m_per_s": 2.92, "resistivity_times_mean_free_path_1e-16_ohm_m2": 19.5, "lowest_plasma_frequency_eV": 1.69, "highest_plasma_frequency_eV": 4.11, "resistivity_times_mean_free_path_along_best_axis_1e-16_ohm_m2": 8.83, "resistivity_times_mean_free_path_along_worst_axis_1e-16_ohm_m2": 49.0}, "ground_state": {"method": "r²SCAN", "program": "dft", "energy_above_hull_meV_per_atom": 0, "magnetic_order": "none"}, "notes_on_the_results": {"notes": ["The plasma frequency is 1.69 eV in the ab plane and 4.11 along c, with a root mean square of 2.75.", "The resistivity times λ is 49.0 × 10⁻¹⁶ Ω m² in the ab plane and 8.83 along c, with a harmonic mean of 19.5."]}, "run_times": {"this_property": ["r²SCAN single point with band energies (9 atoms, 250 k-points, bands at 49 k-points): 22 s on 4 vCPUs (AMD EPYC).", "r²SCAN single point with band energies, 4 runs (9 atoms, 250 k-points): from 10 s (bands at 108 k-points) to 28 s (bands at 320 k-points) on 16 vCPUs (AMD EPYC), summing to 74 s.", "BoltzTraP2, band interpolation and Boltzmann transport, 3 runs (9 atoms, 8 bands): from 2 s (49 irreducible k-points) to 3 s (247 irreducible k-points) on 4 vCPUs (Intel Xeon), summing to 8 s.", "Together these used 22 vCPU-minutes."]}}